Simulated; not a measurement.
{"formula": "CsPuGeSe4", "space_group": "P-1", "property": "magnetic ground state among collinear orders", "method": {"name": "r²SCAN+rVV10", "program": "dft", "known_error": "On compounds of Ce, Yb and the actinides in our tests, it told rightly whether a magnet has a net moment or is an antiferromagnet in 29 of 41, and gave moments to 30 of 43 that have no magnetic order."}, "notes": ["The moments are spins alone, and a site's is that within a sphere whose radius is about 0.4 of its atom's shortest bond.", "A label such as Se2 counts that element's sites, in the structure's order.", "The values with spin–orbit coupling rest on a further run, with no atom moved and the spins started along c. All the others leave it out. A small change in an actinide's spin doesn't show that the coupling matters little.", "A partly filled 5f shell has several states in r²SCAN, and a calculation can end in one that is up to 0.1 eV per atom above the lowest, with another gap and another ranking of the magnetic orders. An order of the 5f electrons can distort a crystal far more here than it really does: in our tests it strained a cubic one by 3.5%.", "The moments on plutonium are the spins alone, without the orbital moment, which opposes the spin and is usually as large or larger. The real moments on plutonium, and their order, may be quite different, or they may vanish. With five 5f electrons plutonium's real moment is about 1 μB at most, and with six it is zero, so a larger spin here doesn't mean a larger real moment.", "r²SCAN puts the filled 5f levels of plutonium too high and the empty ones too low, so the real gap may be much wider than r²SCAN's.", "With spin–orbit coupling a gap in r²SCAN+rVV10 is usually too narrow, so it needn't be nearer the real one than the gap without."], "caution": "Some of these results are doubtful; see the notes after them.", "values": {"magnetic_order": "ferromagnetic", "kind_of_order_is_decided_in_this_method": false, "net_moment_μB_per_formula_unit": 5.0, "magnetisation_T": 0.27, "site_moments_μB": {"Pu": 4.85, "Se2": -0.04}, "with_spin_orbit": {"sizes_of_spin_moments_μB": {"Pu": 4.68}, "net_spin_moment_μB_per_formula_unit": 4.85}, "without_it_on_the_same_k_points": {"sizes_of_spin_moments_μB": {"Pu": 4.85}, "net_spin_moment_μB_per_formula_unit": 5.0}, "list_of_orders_from_another_structure_or_filling": [{"order": "spins opposed in half of the Pu–Pu pairs at 4.64 Å, half at 5.35 Å, none at 6.76 Å, all at 7.03 Å and half at 8.88 Å", "energy_meV_per_magnetic_atom": -26}, {"order": "spins opposed in half of the Pu–Pu pairs at 4.64 Å, half at 5.35 Å, all at 6.76 Å, all at 7.03 Å and half at 8.88 Å", "energy_meV_per_magnetic_atom": -23}, {"order": "parallel spins", "energy_meV_per_magnetic_atom": 0}, {"order": "spins opposed in none of the Pu–Pu pairs at 4.64 Å, all at 5.35 Å, all at 6.76 Å, none at 7.03 Å and none at 8.88 Å", "energy_meV_per_magnetic_atom": 12.9}]}, "structure": {"cell": {"a": 6.808, "b": 7.055, "c": 9.661, "alpha": 89.33, "beta": 70.68, "gamma": 83.95}, "sites": [["Cs", "2i", 0.2502, 0.2475, 0.4423], ["Pu", "2i", 0.2357, 0.2062, 0.9502], ["Ge", "2i", 0.2139, 0.7495, 0.1712], ["Se", "2i", 0.0006, 0.5022, 0.1937], ["Se", "2i", 0.0339, 0.9782, 0.7815], ["Se", "2i", 0.4187, 0.7319, 0.3234], ["Se", "2i", 0.4264, 0.7747, 0.9246]], "relaxed_in": "r²SCAN+rVV10", "starting_structure": "a calculated one from the Alexandria database"}, "ground_state": {"method": "r²SCAN+rVV10", "program": "dft", "energy_above_hull_meV_per_atom": 0}, "notes_on_the_results": {"notes": ["By their coarse meshes of k-points, the list's energies can be several meV off.", "The crystal's relaxation began in space group P2_1/m with 14 atoms in the primitive cell, and didn't keep that symmetry.", "The magnetic order is undecided, since an order that lay near or below parallel spins in rougher runs has no final run on this structure. The values are for the lowest that has one.", "This is the lowest state found from ten collinear starts. The list's distances and energies, per Pu, are from rougher runs with fewer k-points, on the structure to which parallel spins first relaxed. With the two compared states relaxed and with the full k-points, the best other state lies 5.3 meV per Pu higher. The list leaves out further states, from +16.3 up.", "Parallel spins gain 109 meV per Pu by a distortion that changes the crystal's symmetry, to which an opposed order led. Much of that gain may come from another filling of the f orbitals, and not from the atoms' moves.", "Another order, which lay 23 meV per Pu below parallel spins in the rougher runs, has no final run on this state's structure. So their lead may be smaller.", "The list is from before parallel spins gained 109 meV per Pu, so its differences hold much of that gain, and aren't couplings of the spins."]}}